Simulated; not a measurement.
{"formula": "CaFe2SnO6", "space_group": "R3", "property": "spontaneous polarisation and its reversal", "method": {"name": "r²SCAN+U (U = 2.5 eV on Fe), by the Berry phase along a path from a relaxed non-polar structure, at 0 K", "program": "The DFT code, with our own scripts for that structure, the path, the branch and the barrier", "known_error": "In our tests on 22 ferroelectric phases, the polarisation at 0 K was typically 28% from the one measured at finite temperature and usually too high, by half or more in all five with barriers under 5 meV per atom. At worst it was 6.6 times the measured one in SrBi₂Ta₂O₉ and 3.5 times in Sn₂P₂S₆, or 1.9 and 2.3 times other published values, which we took up only after seeing those misses. No measurement tests the barrier or the field."}, "notes": ["The polarisation by this route is the change from the reference, a non-polar structure halfway to the reversed crystal, on the one branch that the Berry phase follows over 6 points of a path from there to the crystal, which are interpolated and not relaxed. It is the charge that this route carries, and one that moves other atoms, or turns whole molecules, can give another size or the opposite sign.", "The reference was relaxed with its symmetry held, and is given with its own axes, origin and order of sites.", "The shifts of the crystal's sites run from the reference to the crystal, and are measured from the mean of the O atoms.", "The reference is the top of the path. Another route could be easier.", "The ideal field comes from the path's steepest slope of the energy against the polarisation, with the whole crystal turning over at once. Real crystals switch at far lower fields, by moving the walls between domains, if they don't break down first.", "Of six far references that were found, DFT was given only the two that a learned potential, PET-OMat, chose after relaxing each itself. No value here is the potential's.", "References were sought only in the crystal's primitive cell. An antipolar order that needs a larger cell wasn't tried, and could lie far lower, even below the crystal.", "Where a cation has a lone pair, as Pb, Bi and Sn can, r²SCAN can greatly overstate the polar distortion, as it did in PbTiO₃ and Sn₂P₂S₆.", "The values leave out spin–orbit coupling.", "The remaining notes are on the crystal's structure and ground state.", "In our tests on oxides, the gap in r²SCAN with a U missed measured ones by 0.5 eV on average, and was about as often too wide as too narrow.", "r²SCAN+U can choose the wrong magnetic order, or give one to a crystal that really has none."], "caution": "Some of these results are doubtful; see the notes after them.", "values": {"spontaneous_polarisation_μC_per_cm2": null, "switching_barrier_upper_bound_meV_per_atom": 138, "polar_well_depth_upper_bound_meV_per_atom": 63.9, "ideal_switching_field_upper_bound_MV_per_cm": 32.3, "polarisation_by_this_route_μC_per_cm2": 92.8, "its_components_along_the_axes_μC_per_cm2": {"c": 92.8}, "quanta_between_branches_μC_per_cm2": {"c": 196}, "shifts_along_the_polarisation_Å": {"Ca": 0.62, "Fe1": 0.14, "Fe2": 0.36, "Sn": 0.85, "O1": 0.04, "O2": -0.04}, "reference_band_gap_eV": 1.48, "reference_energy_above_the_crystal_meV_per_atom": 138, "reference_structure": {"space_group": "R32", "cell": {"a": 5.41, "c": 13.372}, "sites": [["Ca", "3a", 0, 0, 0], ["Fe", "6c", 0, 0, 0.2562], ["Sn", "3b", 0, 0, 0.5], ["O", "9d", 0.5878, 0, 0], ["O", "9e", 0.3668, 0, 0.5]]}}, "structure": {"cell": {"a": 5.319, "c": 14.091}, "sites": [["Ca", "3a", 0, 0, 0], ["Fe", "3a", 0, 0, 0.2222], ["Fe", "3a", 0, 0, 0.7252], ["Sn", "3a", 0, 0, 0.5162], ["O", "9b", 0.0268, 0.3425, 0.7918], ["O", "9b", 0.0843, 0.7288, 0.2868]], "relaxed_in": "r²SCAN+U (U = 2.5 eV on Fe)", "starting_structure": "a calculated one from the Alexandria database"}, "ground_state": {"method": "r²SCAN+U", "program": "dft", "energy_above_hull_meV_per_atom": 44, "magnetic_order": "ferrimagnetic"}, "notes_on_the_results": {"notes": ["The polarisation is given as this route's and not as the crystal's, since another route gives a different one, and might be the easier if the paths were relaxed.", "The path has a gap at every point that was calculated.", "Another reference, in space group R-3, lies 63.9 meV per atom above the crystal, so the polar well is at most that deep. Its unrelaxed path's barrier is 204 meV per atom. By that route the polarisation would be 103 μC/cm² along −c, since other atoms end in other places, and so more or less charge is carried across the crystal.", "The search went on to far references, which take a large shear, or a shift of over 1.2 Å for some atom or 0.56 Å as a root mean square. Their paths' values are printed only for comparison, since a real crystal may well not switch by so long a route.", "A far one, in space group R32, lies 240 meV per atom above the crystal. Its unrelaxed path's barrier is 521 meV per atom, and it carries 103 μC/cm².", "The remaining notes are on the crystal's structure and ground state.", "The crystal's relaxation began in space group P1 with 10 atoms in the primitive cell, and ended within 0.03 Å of the higher symmetry of space group R3.", "Its opposed Fe moments are equal, as in an antiferromagnet, and it counts as ferrimagnetic only because no symmetry relates their sites."]}, "run_times": {"this_property": ["r²SCAN+U relaxation, 5 runs (10 atoms, spin-polarised): from 8 s (108 k-points, 2 steps) to 22 s (7×7×7 k-mesh, 10 steps) on 16 vCPUs (AMD EPYC), summing to 63 s.", "r²SCAN+U relaxation (10 atoms, 108 k-points, spin-polarised, 17 steps): 1.8 min on 4 vCPUs (Intel Xeon).", "r²SCAN+U single point (10 atoms, 7×7×7 k-mesh, spin-polarised): 37 s on 4 vCPUs (Intel Xeon).", "r²SCAN+U single point, 3 runs (10 atoms, spin-polarised): from 7 s (7×7×7 k-mesh) to 12 s (9×9×9 k-mesh) on 16 vCPUs (AMD EPYC), summing to 28 s.", "r²SCAN+U single point with band energies, 9 runs (10 atoms, 7×7×7 k-mesh, spin-polarised): from 9 s (bands at 15 k-points) to 23 s (bands at 42 k-points) on 16 vCPUs, summing to 2.0 min.", "r²SCAN+U single point with Berry-phase polarisation, 21 runs (10 atoms, spin-polarised): from 14 s (5×5×5 k-mesh) to 52 s (7×7×7 k-mesh) on 4 vCPUs (Intel Xeon), summing to 9.6 min.", "r²SCAN+U single point with Berry-phase polarisation, 6 runs (10 atoms, 7×7×7 k-mesh, spin-polarised): 9 to 19 s each on 16 vCPUs, summing to 73 s.", "The learned potential PET-OMat, screening of polarisation-switching paths (10 atoms, 6 paths): 21 s on 4 vCPUs (Intel Xeon).", "Together these used 2.1 vCPU-hours."]}}